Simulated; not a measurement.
{"formula": "C13H21Cl2Ir", "space_group": "P-1", "property": "spin–orbit splittings at the band edges", "method": {"name": "r²SCAN with spin–orbit coupling", "program": "dft", "known_error": "In our tests on 11 semiconductors with no atom heavier than tellurium, r²SCAN's split-off energies were typically 5% under the measured ones (in Carrier and Wei, arXiv:cond-mat/0403409), while its gaps are usually too narrow, and its spin splittings have had only one test against measurement (Sakano et al., arXiv:1205.3005)."}, "notes": ["The bands, and so the gap, were made self-consistent with spin–orbit coupling, with no atom moved.", "The crystal has an inversion, which with time reversal keeps every level twofold, so no band's spins are split.", "Coordinates of k are in the reciprocal axes of the conventional cell.", "The remaining notes are on the crystal's structure and ground state.", "In a crystal of molecules, the gap in r²SCAN+rVV10 was typically 35 to 45% narrower than by G₀W₀ in our tests.", "With spin–orbit coupling a gap in r²SCAN+rVV10 is usually too narrow, so it needn't be nearer the real one than the gap without."], "structure": {"cell": {"a": 8.286, "b": 8.986, "c": 9.551, "alpha": 103.03, "beta": 98.6, "gamma": 100.56}, "sites": [["Ir", "2i", 0.1859, 0.1013, 0.1521], ["C", "2i", 0.0302, 0.2225, 0.4886], ["C", "2i", 0.0518, 0.4225, 0.2521], ["C", "2i", 0.1956, 0.3438, 0.2495], ["C", "2i", 0.2209, 0.2702, 0.5044], ["C", "2i", 0.2495, 0.3969, 1.0029], ["C", "2i", 0.2706, 0.2692, 0.3572], ["C", "2i", 0.2854, 0.3331, 0.1324], ["C", "2i", 0.2898, 0.437, 0.6041], ["C", "2i", 0.294, 0.1566, 0.5791], ["C", "2i", 0.4142, 0.22, 0.3039], ["C", "2i", 0.4186, 0.2537, 0.1638], ["C", "2i", 0.4604, 0.8548, 0.6268], ["C", "2i", 0.4587, 0.7797, 0.9308], ["H", "2i", 0.0176, 0.8958, 0.5829], ["H", "2i", 0, 0.2224, 0.5962], ["H", "2i", 0.0361, 0.6996, 0.5567], ["H", "2i", 0.0473, 0.4877, 0.1687], ["H", "2i", 0.0676, 0.6618, 0.7697], ["H", "2i", 0.0652, 0.5057, 0.3579], ["H", "2i", 0.1226, 0.3436, 0.9398], ["H", "2i", 0.2399, 0.152, 0.676], ["H", "2i", 0.2395, 0.5246, 0.5595], ["H", "2i", 0.2617, 0.5237, 0.0398], ["H", "2i", 0.2564, 0.4428, 0.7113], ["H", "2i", 0.2615, 0.0385, 0.5061], ["H", "2i", 0.3373, 0.3747, 0.9305], ["H", "2i", 0.3495, 0.6816, 0.9021], ["H", "2i", 0.3862, 0.7753, 0.5239], ["H", "2i", 0.3745, 0.8842, 0.6992], ["H", "2i", 0.4263, 0.4685, 0.6199], ["H", "2i", 0.4296, 0.1932, 0.6153], ["H", "2i", 0.4127, 0.8829, 0.9192], ["H", "2i", 0.4795, 0.0381, 0.3966], ["H", "2i", 0.4872, 0.2018, 0.9536], ["Cl", "2i", 0.1196, 0.9815, 0.8858], ["Cl", "2i", 0.1958, 0.8465, 0.186]], "relaxed_in": "r²SCAN+rVV10", "starting_structure": "a measured one from the Crystallography Open Database"}, "values": {"r²SCAN_gap_without_the_coupling_eV": 2.8, "r²SCAN_gap_with_the_coupling_eV": 2.64, "valence_top_at": "near k = (0.33, −0.5, 0.5)", "conduction_bottom_at": "zone-boundary point k = (0, 0.5, 0)", "valence_spin_splitting_meV": 0, "valence_spin_splitting_coefficient_α_eV_Å": 0, "conduction_spin_splitting_meV": 0, "conduction_spin_splitting_coefficient_α_eV_Å": 0}, "ground_state": {"method": "r²SCAN+rVV10", "program": "dft", "energy_above_hull_meV_per_atom": 65, "magnetic_order": "none"}, "notes_on_the_results": {"notes": ["Without the coupling, the valence edge at the zone-boundary point k = (0, 0.5, 0) has three levels within 130 meV. With it, the second pair of levels there lies 54 meV lower than the first, and the third 396 meV lower. The closest fit to one threefold level has a split-off energy of 355 meV. That doesn't count as a value, since without the coupling another level lies only 190 meV beyond them, and may be among those pairs.", "Without the coupling, the conduction edge isn't a threefold level that lies clear of the other bands, so it gets no split-off energy."]}, "run_times": {"this_property": ["r²SCAN single point, 2 runs (74 atoms): 13 s (18 k-points) and 24 s (60 k-points) on 16 vCPUs (Intel Xeon).", "r²SCAN single point with band energies, 2 runs (74 atoms, 18 k-points): 17 s (bands at 23 k-points) and 28 s (bands at 80 k-points) on 16 vCPUs (Intel Xeon).", "r²SCAN+SOC single point with band energies (74 atoms, 18 k-points, with a search for the band edges over many further k-points): 47 s on 16 vCPUs (Intel Xeon).", "Together these used 34 vCPU-minutes."]}}